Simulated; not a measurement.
{"material": "amorphous SiO₂/largely crystalline HfO₂ with an oxide layer of 75% Tm and 25% Po", "family": "dipole layers between amorphous silica and largely crystalline hafnia", "design": {"dopant": "Po", "codopant": "Tm", "share": 75}, "added_cations_1e14_per_cm2": {"Po": 1.81, "Tm": 5.44}, "method": "Learned potentials made this structure. NEP89 quenched the two films, and PET-MAD relaxed them, and then, with every mass set to 25 u, melted the middle of the stack at 5000 K, held it at 3200 K for 4.5 ps, cooled it to 1400 K in 9 ps and then to 100 K, and relaxed it. r²SCAN in our DFT code at 500 eV (PAW, Γ point, dipole correction) then relaxed it for up to 12 steps, towards 0.12 eV/Å. Atoms tagged 0 stayed where the potentials put them, and those tagged 2 moved as one body. The undoped stacks' and crystalline oxides' values were calculated beforehand in our DFT code, with the same PAW files. A threshold shift is the vacuum step of a blank, which is the same stack with a layer of HfO₂, less this stack's. The learned potential is poor for open 4f shells, so it melted Lu in place of Tm, and only the DFT relaxation tells the two apart. There Tm is trivalent, with its 4f electrons held in the core, so their levels are left out of the gap.", "check_against_measurements": "This method missed its check: for six elements, differences between mean shifts were 0.32 V off, where 0.25 was allowed and predicting no change gives 0.44. That supports a large change's direction, and not its size. The other quantities are unchecked. No measured shift was compared for Po. No measured shift was compared for Tm.", "limits": "There is no silicon channel, gate metal or fixed charge, and the layer was put at the interface by hand. The potentials have no explicit long-range electrostatics. PET-MAD's energies favour large dipoles more than r²SCAN's do, so it probably exaggerates differences between layers. The slab's free faces can set its gap. The melt's height is fixed by an assumed volume for each oxide, which the added thickness mostly repeats.", "note": "This is one small glass. Its step scatters from glass to glass by 0.6 to 1.2 V, depending on the layer, so only the mean of many is a prediction. A state's shares are as our DFT code divides it among the atoms, and another division would give other shares.", "caution": "Some of these results are doubtful; see the notes after them.", "zero_of_the_shifts": "The blank only adds HfO₂ to HfO₂, which should shift nothing, yet its vacuum step lies 0.26 ± 0.05 V from that of the stack with no layer, for an unknown cause. So the zero of these shifts is unsure by about that much, and those from the blank were mostly more negative than the measured ones.", "threshold_shift_of_all_cells_V": {"mean": -0.529, "standard_error": 0.073, "cells": 125, "mean_from_the_stack_with_no_layer": -0.262}, "r2SCAN": {"vacuum_step_hafnia_less_silica_eV": -0.883, "slab_gap_eV": 4.223, "highest_filled_state_shares": {"Si": 0.02, "O": 0.88, "Hf": 0.01, "Tm": 0.01, "Po": 0.07}, "lowest_empty_state_shares": {"Si": 0.0, "O": 0.4, "Hf": 0.6, "Tm": 0.0, "Po": 0.0}, "threshold_shift_V": -0.643, "largest_force_left_eV_per_angstrom": 0.074, "dopants": {"Po": {"effective_coordination_number": 3.29, "oxygen_bond_angstrom": 2.006, "share_of_its_oxygens_on_Si": 0.43, "share_of_its_oxygens_on_Hf": 0.14}, "Tm": {"effective_coordination_number": 5.42, "oxygen_bond_angstrom": 2.207, "share_of_its_oxygens_on_Si": 0.39, "share_of_its_oxygens_on_Hf": 0.67}}, "Si_O_Si_bridges": 40, "oxygens_on_one_Si": 16, "O_O_bonds": 0}, "structure_from_the_learned_potentials": {"cell_angstrom": [10.5, 10.5, 30.0], "elements": "Si Si O O Si O Si O Si Si O O O O O O Si O O Si O O Si O O O O O Si O O O O Si O O Si Si O O Si O Si Si O O Si Si O O O O O O Si O O O O O O O Si O O Si O Si Si O O Si O O O Hf Hf O Hf Hf O Hf Hf O O O O O O Hf O O O O O O O O O Hf Hf O O O Hf Hf O O O Hf O O O O Hf O Hf O O Hf Hf O Hf Hf Hf Hf O O O O O Hf O Hf O O O O O Hf O O O Hf O O Tm O O Tm Tm O O Tm Po Po Tm O Tm O O O O O O", "tags": "101011110001111000100001101100000001100111100011101010011100011000010001112212221112122122111221222121121112122221211122121121211122221121211122111111111111111111111", "positions_angstrom": [[1.882, 3.569, 13.29], [3.743, 7.962, 6.533], [6.464, 5.532, 16.804], [6.683, 7.696, 8.428], [0.105, 2.818, 15.515], [1.197, 7.712, 9.912], [6.031, 8.397, 11.58], [2.718, 5.619, 9.605], [7.82, 4.75, 7.586], [2.595, 2.684, 7.863], [5.491, 1.182, 6.7], [3.161, 2.837, 12.613], [10.28, 7.681, 18.505], [2.644, 10.303, 14.897], [6.092, 9.662, 10.549], [7.615, 5.301, 9.105], [2.109, 6.927, 8.843], [10.08, 1.79, 8.699], [6.235, 6.85, 10.847], [6.416, 6.373, 9.313], [4.412, 10.348, 8.662], [3.906, 3.559, 8.182], [4.159, 0.345, 7.125], [7.149, 8.356, 12.697], [0.983, 5.998, 17.126], [9.396, 4.462, 7.423], [5.859, 2.875, 12.569], [4.453, 1.265, 10.959], [6.806, 7.455, 6.817], [1.114, 6.364, 7.711], [6.284, 1.548, 9.196], [2.072, 2.208, 9.299], [2.573, 7.153, 5.681], [4.028, 4.717, 9.303], [5.128, 5.672, 8.65], [0.759, 8.433, 15.423], [0.086, 8.875, 9.601], [6.64, 1.864, 7.631], [7.368, 5.939, 6.561], [4.529, 8.375, 12.184], [10.265, 10.452, 12.088], [1.312, 2.414, 14.41], [1.689, 9.123, 14.327], [9.496, 8.738, 6.889], [3.752, 9.564, 6.233], [1.523, 3.654, 7.189], [4.499, 2.697, 11.72], [0.822, 1.196, 9.611], [4.548, 4.035, 10.699], [0.493, 5.216, 5.493], [2.152, 4.905, 14.074], [6.892, 3.44, 7.354], [5.063, 8.403, 14.823], [9.544, 8.254, 8.45], [1.056, 6.641, 6.119], [9.822, 9.305, 10.948], [0.988, 10.146, 9.09], [0.554, 1.096, 11.181], [3.296, 7.754, 8.098], [2.926, 1.389, 6.972], [8.011, 1.134, 7.233], [9.041, 0.663, 12.792], [4.27, 7.603, 13.621], [10.473, 7.84, 5.936], [5.292, 7.533, 6.201], [9.605, 1.288, 7.205], [10.063, 10.273, 6.823], [5.322, 0.42, 9.885], [0.107, 3.94, 6.485], [7.954, 8.522, 6.346], [10.096, 2.412, 6.097], [9.941, 6.436, 17.468], [5.641, 2.258, 20.872], [7.902, 0.133, 19.507], [1.794, 4.05, 22.69], [8.513, 0.549, 24.072], [5.201, 4.021, 17.04], [4.512, 7.555, 22.496], [3.266, 0.551, 24.081], [5.927, 2.301, 22.971], [5.526, 9.309, 20.843], [6.512, 9.262, 18.818], [2.716, 1.391, 16.006], [9.764, 4.053, 22.485], [5.348, 0.509, 18.761], [9.763, 0.552, 22.489], [4.562, 2.305, 24.448], [0.475, 2.252, 20.852], [4.512, 0.555, 22.493], [0.68, 5.801, 22.971], [0.752, 3.967, 18.98], [5.334, 7.554, 18.844], [2.611, 0.623, 17.862], [9.761, 7.553, 22.486], [1.793, 7.553, 22.691], [10.222, 4.378, 15.482], [9.811, 2.304, 24.445], [7.371, 9.302, 24.495], [7.37, 5.797, 24.5], [9.544, 0.695, 20.413], [5.927, 9.301, 22.973], [5.885, 3.989, 18.987], [3.162, 5.683, 20.597], [2.12, 2.302, 24.507], [9.524, 7.43, 20.428], [1.507, 2.124, 18.925], [3.157, 2.309, 20.106], [2.121, 9.302, 24.506], [0.507, 5.928, 20.678], [3.265, 7.552, 24.083], [7.042, 0.551, 22.68], [4.512, 4.059, 22.496], [1.792, 0.552, 22.693], [2.968, 9.519, 20.323], [0.68, 2.301, 22.975], [0.218, 0.598, 18.835], [8.164, 4.498, 16.098], [5.627, 5.8, 20.866], [9.812, 9.298, 24.446], [8.516, 7.548, 24.072], [9.716, 4.199, 20.332], [7.369, 2.299, 24.494], [4.27, 0.557, 20.412], [4.085, 7.614, 20.368], [0.679, 9.301, 22.974], [1.995, 5.62, 18.906], [7.043, 4.052, 22.681], [0.679, 3.704, 12.184], [7.852, 7.917, 19.53], [8.283, 4.472, 11.81], [7.039, 7.549, 22.688], [3.265, 4.051, 24.082], [9.811, 5.799, 24.442], [8.515, 4.049, 24.07], [3.515, 4.433, 18.298], [0.065, 9.27, 20.739], [4.562, 5.802, 24.457], [8.422, 5.676, 20.703], [2.119, 5.802, 24.502], [4.43, 4.072, 20.384], [8.598, 2.583, 20.017], [9.145, 2.182, 15.403], [4.564, 9.304, 24.452], [5.925, 5.799, 22.979], [7.336, 4.177, 14.399], [6.604, 0.348, 14.517], [0.76, 6.302, 14.856], [6.978, 2.978, 16.988], [1.039, 2.365, 16.807], [6.902, 6.018, 19.108], [1.464, 9.276, 18.764], [4.84, 6.112, 13.503], [2.651, 7.811, 13.885], [6.386, 4.974, 12.696], [10.05, 5.26, 11.466], [7.035, 8.962, 14.888], [7.697, 1.912, 13.779], [9.091, 6.538, 16.107], [6.886, 2.018, 18.948], [10.11, 6.375, 13.067], [2.626, 7.504, 18.86], [4.19, 2.648, 15.987], [6.848, 9.29, 16.941], [9.048, 5.252, 18.261], [0.855, 9.723, 13.053]]}, "structure_after_r2SCAN": {"cell_angstrom": [10.5, 10.5, 30.0], "elements": "Si Si O O Si O Si O Si Si O O O O O O Si O O Si O O Si O O O O O Si O O O O Si O O Si Si O O Si O Si Si O O Si Si O O O O O O Si O O O O O O O Si O O Si O Si Si O O Si O O O Hf Hf O Hf Hf O Hf Hf O O O O O O Hf O O O O O O O O O Hf Hf O O O Hf Hf O O O Hf O O O O Hf O Hf O O Hf Hf O Hf Hf Hf Hf O O O O O Hf O Hf O O O O O Hf O O O Hf O O Tm O O Tm Tm O O Tm Po Po Tm O Tm O O O O O O", "tags": "101011110001111000100001101100000001100111100011101010011100011000010001112212221112122122111221222121121112122221211122121121211122221121211122111111111111111111111", "positions_angstrom": [[1.758, 3.662, 13.19], [3.743, 7.962, 6.533], [6.243, 5.718, 16.687], [6.683, 7.696, 8.428], [-0.074, 2.957, 15.397], [1.196, 7.723, 9.906], [5.985, 8.42, 11.573], [2.717, 5.619, 9.6], [7.82, 4.75, 7.586], [2.595, 2.684, 7.863], [5.491, 1.182, 6.7], [3.052, 2.895, 12.559], [10.008, 7.835, 18.375], [2.591, 10.461, 14.782], [6.086, 9.687, 10.547], [7.615, 5.301, 9.105], [2.109, 6.927, 8.843], [10.08, 1.79, 8.699], [6.194, 6.866, 10.832], [6.416, 6.373, 9.313], [4.412, 10.348, 8.662], [3.906, 3.559, 8.182], [4.159, 0.345, 7.125], [7.075, 8.342, 12.706], [0.727, 6.117, 17.028], [9.396, 4.462, 7.423], [5.757, 2.891, 12.568], [4.402, 1.28, 10.939], [6.806, 7.455, 6.817], [1.114, 6.364, 7.711], [6.284, 1.548, 9.196], [2.072, 2.208, 9.299], [2.573, 7.153, 5.681], [4.028, 4.717, 9.303], [5.128, 5.672, 8.65], [0.78, 8.576, 15.51], [0.087, 8.891, 9.598], [6.64, 1.864, 7.631], [7.368, 5.939, 6.561], [4.463, 8.422, 12.124], [10.175, 10.493, 12.064], [1.133, 2.526, 14.291], [1.63, 9.241, 14.326], [9.496, 8.738, 6.889], [3.752, 9.564, 6.233], [1.523, 3.654, 7.189], [4.412, 2.705, 11.714], [0.815, 1.205, 9.621], [4.54, 4.049, 10.701], [0.493, 5.216, 5.493], [2.011, 4.983, 14.014], [6.892, 3.44, 7.354], [4.951, 8.464, 14.777], [9.544, 8.254, 8.45], [1.056, 6.641, 6.119], [9.792, 9.326, 10.92], [0.996, 10.158, 9.094], [0.529, 1.116, 11.185], [3.296, 7.754, 8.098], [2.926, 1.389, 6.972], [8.011, 1.134, 7.233], [8.911, 0.714, 12.685], [4.164, 7.677, 13.572], [10.473, 7.84, 5.936], [5.292, 7.533, 6.201], [9.605, 1.288, 7.205], [10.063, 10.273, 6.823], [5.304, 0.437, 9.887], [0.107, 3.94, 6.485], [7.954, 8.522, 6.346], [10.096, 2.412, 6.097], [9.694, 6.599, 17.337], [5.351, 2.41, 20.748], [7.617, 0.291, 19.432], [1.47, 4.199, 22.575], [8.189, 0.698, 23.957], [4.962, 4.226, 16.927], [4.188, 7.704, 22.381], [2.943, 0.7, 23.966], [5.604, 2.45, 22.856], [5.221, 9.46, 20.734], [6.247, 9.416, 18.733], [2.536, 1.549, 15.897], [9.44, 4.202, 22.37], [5.074, 0.647, 18.643], [9.439, 0.701, 22.374], [4.239, 2.454, 24.333], [0.195, 2.389, 20.735], [4.188, 0.704, 22.378], [0.356, 5.95, 22.856], [0.474, 4.106, 18.872], [5.058, 7.714, 18.736], [2.361, 0.769, 17.732], [9.437, 7.702, 22.371], [1.469, 7.702, 22.576], [10.006, 4.505, 15.316], [9.487, 2.453, 24.33], [7.047, 9.451, 24.38], [7.046, 5.946, 24.385], [9.284, 0.827, 20.29], [5.603, 9.45, 22.858], [5.606, 4.152, 18.865], [2.872, 5.821, 20.502], [1.796, 2.451, 24.392], [9.263, 7.586, 20.315], [1.229, 2.269, 18.802], [2.878, 2.463, 19.973], [1.797, 9.451, 24.391], [0.227, 6.072, 20.565], [2.941, 7.701, 23.968], [6.718, 0.7, 22.565], [4.189, 4.208, 22.381], [1.468, 0.701, 22.578], [2.676, 9.681, 20.155], [0.356, 2.45, 22.86], [-0.051, 0.74, 18.703], [7.947, 4.666, 16.019], [5.338, 5.949, 20.749], [9.488, 9.447, 24.331], [8.192, 7.697, 23.957], [9.44, 4.334, 20.226], [7.045, 2.448, 24.379], [3.979, 0.707, 20.289], [3.793, 7.772, 20.247], [0.355, 9.45, 22.859], [1.714, 5.755, 18.825], [6.719, 4.2, 22.566], [0.635, 3.845, 12.01], [7.579, 8.079, 19.463], [8.22, 4.54, 11.822], [6.715, 7.698, 22.573], [2.941, 4.2, 23.967], [9.487, 5.948, 24.328], [8.192, 4.198, 23.955], [3.254, 4.616, 18.173], [-0.22, 9.422, 20.626], [4.238, 5.951, 24.342], [8.156, 5.82, 20.565], [1.795, 5.951, 24.387], [4.146, 4.224, 20.268], [8.339, 2.73, 19.871], [9.011, 2.232, 15.32], [4.24, 9.453, 24.337], [5.601, 5.948, 22.864], [7.163, 4.293, 14.32], [6.488, 0.39, 14.409], [0.642, 6.431, 14.789], [6.753, 3.176, 16.877], [0.865, 2.559, 16.693], [6.633, 6.176, 19.01], [1.211, 9.418, 18.532], [4.699, 6.175, 13.447], [2.545, 7.918, 13.828], [6.247, 5.035, 12.6], [9.932, 5.375, 11.409], [6.908, 9.028, 14.868], [7.573, 1.987, 13.705], [8.903, 6.723, 15.942], [6.607, 2.173, 18.831], [10.058, 6.532, 12.954], [2.349, 7.634, 18.752], [3.992, 2.807, 15.906], [6.695, 9.425, 16.874], [8.777, 5.424, 18.101], [0.697, 9.773, 13.095]]}, "notes_on_the_results": {"known_limit": "Where our DFT code holds a lanthanide's 4f shell in the core, it uses pslibrary's PAW files with an added f projector. That projector was set by agreement with VASP, so a repeat in VASP isn't wholly independent. "}, "run_times": ["melt and quench of 2 cells with the learned potential PET-MAD, 64 runs (165 atoms): 2,279 to 7,648 s each on 4 vCPUs (AMD EPYC, Intel Xeon).", "r²SCAN relaxation in our DFT code, 127 runs (165 atoms): 363 to 1,879 s each on 16 vCPUs (AMD EPYC, Intel Xeon).", "HSE06 single point in our DFT code, 4 runs (165 atoms): 775 to 1,304 s each on 16 vCPUs (AMD EPYC, Intel Xeon)."]}